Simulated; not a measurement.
{"formula": "CuAuGa2Te4", "space_group": "I-4", "property": "dielectric response", "method": {"name": "r²SCAN perturbation theory for the field, and r²SCAN+rVV10 finite displacements for the vibrations, at 0 K", "program": "dft", "known_error": "In our tests against measurements, in r²SCAN, electronic permittivities over 5, in transition metals' compounds, were typically 16% too high (12 crystals), and static ones under 20 in those compounds were 13% off (10, mostly measured at room temperature)."}, "notes": ["In our tests on crystals that have gaps under 1.5 eV and no Pb or Bi, the electronic permittivity was up to 40% off.", "Our six compounds of Cu had electronic permittivities 15 to 38% too high.", "The indices and the reflectance, at normal incidence, hold well below the gap and above the vibrations, and the polarisability is by Clausius and Mossotti's relation. A single permittivity is a mean over directions, and the single index and the reflectance follow from the mean electronic permittivity. The principal indices are listed lowest first, and the birefringence is their spread.", "Tensors have x along a and y in the plane of a and b, and a Born tensor is that of the atom at its site's listed position, with a row for each direction of the field. An element's sites are numbered in the structure's order.", "The listed frequencies are harmonic, at Γ and transverse, with each degenerate set given once. Stability away from Γ wasn't calculated.", "The static permittivity is for a cell that keeps its shape, so it leaves out any part from a piezoelectric strain.", "The remaining notes are on the crystal's structure and ground state.", "The ground state's two gaps alone don't show whether spin–orbit coupling has inverted the bands.", "r²SCAN+rVV10 puts Cu's and Ag's filled d levels too high, so such a compound's gap is typically 0.6 to 1.1 eV too narrow, and can close.", "With spin–orbit coupling a gap in r²SCAN+rVV10 is usually too narrow, unless the bands are inverted, so it needn't be nearer the real one than the gap without."], "caution": "Some of these results are doubtful; see the notes after them.", "values": {"static_permittivity": 15.8, "electronic_permittivity": 13.4, "ionic_permittivity": 2.36, "refractive_index": 3.66, "principal_refractive_indices": [3.661, 3.661, 3.669], "birefringence": 0.008, "reflectance_below_the_gap": 0.326, "electronic_polarisability_Å3_per_formula_unit": 43.4, "static_permittivity_tensor": [[15.7, 0, 0], [0, 15.7, 0], [0, 0, 15.9]], "electronic_permittivity_tensor": [[13.4, 0, 0], [0, 13.4, 0], [0, 0, 13.5]], "born_charges_e": [{"site": "Cu", "mean": 0.85, "tensor": [[0.84, 0.19, 0], [-0.19, 0.84, 0], [0, 0, 0.86]]}, {"site": "Au", "mean": 1.4, "tensor": [[1.39, -0.28, 0], [0.28, 1.39, 0], [0, 0, 1.43]]}, {"site": "Ga1", "mean": 2.6, "tensor": [[2.57, 0.03, 0], [-0.03, 2.57, 0], [0, 0, 2.67]]}, {"site": "Ga2", "mean": 2.58, "tensor": [[2.48, -0.34, 0], [0.34, 2.48, 0], [0, 0, 2.78]]}, {"site": "Te", "mean": -1.86, "tensor": [[-2.08, 0.14, -0.7], [-0.06, -1.56, 0.02], [-0.65, -0.08, -1.93]]}], "infrared_active_frequencies_cm-1": [34, 47, 70, 74, 119, 131, 164, 166, 194, 197, 204, 213], "permittivity_that_each_adds": [0.26, 0.02, 0.03, 0.03, 0.12, 0.14, 0.14, 0.12, 0.39, 0.25, 0.75, 0.14], "other_optical_frequencies_cm-1": [134, 140, 149], "highest_polar_longitudinal_frequency_cm-1": 218}, "structure": {"cell": {"a": 6.107, "c": 12.09}, "sites": [["Cu", "2a", 0, 0, 0], ["Au", "2c", 0, 0.5, 0.25], ["Ga", "2b", 0, 0, 0.5], ["Ga", "2d", 0, 0.5, 0.75], ["Te", "8g", 0.2388, 0.2494, 0.8797]], "relaxed_in": "r²SCAN+rVV10", "starting_structure": "a calculated one from the Open Quantum Materials Database"}, "ground_state": {"method": "r²SCAN+rVV10", "program": "dft", "energy_above_hull_meV_per_atom": 22, "magnetic_order": "none"}, "notes_on_the_results": {"notes": ["The least direct gap is only 0.37 eV in r²SCAN+rVV10, whose gaps are usually too narrow, so the electronic permittivity and the figures that grow with it may be too large. In our tests r²SCAN's ε∞ was 7% above measurement in GaAs, but 29% in Cu₂O, whose band edge has d states.", "Of the 2.36 that the ions add to the mean permittivity, 0.75 comes from the vibration at 204 cm⁻¹ (kinetic energy 72% Ga and 27% Te), 0.39 from that at 194 cm⁻¹ (61% Ga and 39% Te) and 0.26 from that at 34 cm⁻¹ (47% Au, 35% Te and 10% Cu). The polar vibrations' mean frequency, weighted by what each adds and taken over inverse squares, is 88 cm⁻¹.", "The lowest optical vibration's kinetic energy is 47% Au, 35% Te and 10% Cu, and the highest one's 67% Ga and 33% Te.", "Spin–orbit coupling may invert the bands, and these values, which leave it out, could then be far off."]}, "run_times": {"this_property": ["r²SCAN+rVV10 finite-difference Γ-point phonons with their ground state (8 atoms, 200 k-points): 1.8 min on 16 vCPUs (AMD EPYC).", "r²SCAN DFPT permittivity and Born charges with their ground state (8 atoms, 200 k-points, further k-points of its own for the field's response): 1.8 min on 16 vCPUs (AMD EPYC).", "Together these used 59 vCPU-minutes."]}}